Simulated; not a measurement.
{"formula": "K2TlCd2F7", "space_group": "I4/mmm", "property": "refractive index and optical absorption", "method": {"name": "r²SCAN by independent particles, moved to HSE06's gap, without excitons, local fields, phonons or spin–orbit coupling", "program": "dft", "known_error": "In our tests on 54 crystals with direct gaps over 1.2 eV, it missed the refractive index measured below the gap by 3% on average, while Abbe numbers were about a quarter too high, and absorption near the edge was often only half the measured."}, "notes": ["If p, d or f levels of Tl form a band edge, spin–orbit coupling mixes them, which can brighten a weak or forbidden transition, though not one that parity forbids, and can shrink the spread between polarisations.", "The onsets rest on HSE06's gap, which is too narrow in such halides, and leave out excitons, which lower a real edge and so take back part of that error. In our tests on five, that gap lay from 1.5 eV under the measured edge of absorption to 0.3 above it.", "In our tests on five halides of Tl or Pb, HSE06's gap with the coupling was 0.4 to 1.0 eV narrower than the measured one.", "Coordinates of k are in the reciprocal axes of the conventional cell.", "The remaining notes are on the crystal's structure and ground state.", "Without spin–orbit coupling, the gap in r²SCAN of a halide of Tl or Pb is typically about 10% too narrow.", "With spin–orbit coupling a gap in r²SCAN is usually too narrow, so it needn't be nearer the real one than the gap without."], "caution": "Some of these results are doubtful; see the notes after them.", "values": {"refractive_index_at_long_wavelengths": 1.56, "electronic_permittivity": 2.43, "refractive_index_at_589_nm": 1.58, "refractive_index_at_589_nm_by_polarisation": {"across c": 1.57, "along c": 1.58}, "birefringence_at_long_wavelengths": 0.001, "birefringence_at_589_nm": 0.001, "abbe_number": 49, "onset_of_direct_absorption_at_1_per_μm_eV": 6.36, "onset_above_band_gap_eV": 0.59, "onset_of_direct_absorption_at_10_per_μm_eV": 6.42, "direct_absorption_at_589_nm_per_μm": 0, "efficiency_of_an_ideal_solar_cell_0.5_μm_thick_by_direct_absorption_percent": 0.0}, "structure": {"cell": {"a": 4.398, "c": 21.972}, "sites": [["K", "4e", 0, 0, 0.1846], ["Tl", "2a", 0, 0, 0], ["Cd", "4e", 0, 0, 0.399], ["F", "2b", 0, 0, 0.5], ["F", "4e", 0, 0, 0.2997], ["F", "8g", 0, 0.5, 0.0998]], "relaxed_in": "r²SCAN", "starting_structure": "a calculated one from the Alexandria database"}, "ground_state": {"method": "r²SCAN", "program": "dft", "energy_above_hull_meV_per_atom": 26, "magnetic_order": "none"}, "notes_on_the_results": {"notes": ["Every transition is moved up by 1.17 eV, which makes the least direct gap 6.04 eV, as in HSE06. The band gap in HSE06 is 5.77 eV, and without phonons nothing is absorbed between the two.", "The transition across r²SCAN's least direct gap, at the zone-boundary point k = (0.5, 0, 0.5), is weak: its Kane energy 2|p|²/m is 0.11 eV, as a mean over polarisations (0.00 across c and 0.32 along c). The first transition at that point whose mean Kane energy is 1 eV or more lies 0.36 eV higher.", "Direct absorption that is under 1 per μm, but can still matter in a thick piece, begins at the least direct gap of 6.04 eV.", "Some polarisation reaches 1 per μm at 6.05 eV, and at 6.37 eV all of them do, a spread of 0.32 eV. By axis, it is first reached at 6.36 eV across c and 6.05 eV along c. In between, the strongest absorption falls back to 1.6 per μm, at 6.36 eV.", "Up to 13 eV, the mean ε₂, smoothed by 0.1 eV, has 5 peaks, of which the lowest in energy and the most prominent are 2.3 at 7.3 eV, 2.3 at 8.3 eV, 1.9 at 9.6 eV and 1.4 at 12.6 eV.", "Spin–orbit coupling, which is left out, narrows the least direct gap by 0.25 eV, and may move the onsets by as much."]}, "run_times": {"this_property": ["HSE06 single point with band energies (12 atoms, 25 k-points, bands at 5 k-points): 7 s on 16 vCPUs (AMD EPYC).", "r²SCAN single point with independent-particle optics (12 atoms, 100 k-points, 50-point k-mesh for the optics, 103 bands, k·p interpolation between the k-points): 37 s on 4 vCPUs (Intel Xeon).", "r²SCAN single point with independent-particle optics (12 atoms, 100 k-points, 1 k-point for the optics, 26 empty bands): 25 s on 4 vCPUs (Intel Xeon).", "Together these used 6.0 vCPU-minutes."]}}